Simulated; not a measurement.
{"formula": "SrRu2Sn2B", "space_group": "P4/mmm", "property": "Mössbauer parameters", "of": {"nucleus": "99Ru"}, "method": {"name": "r²SCAN", "program": "dft", "known_error": "In our tests its isomer shifts missed 11 measured ones by 0.06 mm/s on average, of a range of 1.9."}, "notes": ["The parameters are for atoms at rest. Velocities are for the γ ray of 89.4 keV. The coupling is eQVzz, for the excited level's tabulated quadrupole moment Q of +231 mb (Stone, IAEA, INDC(NDS)-0833, 2021).", "The isomer shift is against Ru metal, from the density at the nucleus by a straight line that is fitted to the measured shifts of 11 sites. Four of those are complex ions, which we calculated in salts of our own choice. We haven't compared this nucleus's calculated couplings with measured ones.", "Spin–orbit coupling is left out, which can move the gradients at and beside Sn. In our tests it moved some heavy elements' by next to nothing, and Bi's in Bi₂Se₃ by over half."], "values": {"sites": {"Ru": {"isomer_shift_mm_per_s": -0.51, "quadrupole_coupling_mm_per_s": 0.34, "Vzz_1e21_V_per_m2": 4.41, "asymmetry": 0.51, "Vzz_axis": "at right angles to c"}}}, "structure": {"cell": {"a": 4.276, "c": 6.271}, "sites": [["Sr", "1a", 0, 0, 0], ["Ru", "2e", 0, 0.5, 0.5], ["Sn", "2h", 0.5, 0.5, 0.2381], ["B", "1b", 0, 0, 0.5]], "relaxed_in": "r²SCAN", "starting_structure": "a calculated one from the Alexandria database"}, "ground_state": {"method": "r²SCAN", "program": "dft", "energy_above_hull_meV_per_atom": 34, "magnetic_order": "none"}, "notes_on_the_results": {"notes": ["By Löwdin's projections, Ru's d orbitals hold 7.44 electrons, and dxy + dx²−y² − (dxz + dyz)/2 − dz² is +0.03, with z along the axis of Vzz. These counts move charge from anions to cations, so they compare only between sites with like neighbours, and to about 0.03 electron. A positive imbalance makes Vzz more positive, but uneven p orbitals, which aren't counted, often outweigh it."]}, "run_times": {"this_property": ["r²SCAN single point with electric field gradients (6 atoms, 3,528 k-points): 10 s on 16 vCPUs (AMD EPYC).", "r²SCAN single point with electric field gradients (6 atoms, 1,620 k-points): 18 s on 4 vCPUs (AMD EPYC).", "r²SCAN single point (6 atoms, 768 k-points): 15 s on 4 vCPUs (AMD EPYC).", "Together these used 4.9 vCPU-minutes."]}}